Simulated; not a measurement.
{"formula": "Mg2NbVO6", "space_group": "R3", "property": "altermagnetism and spin splitting", "method": {"name": "r²SCAN+U (U = 1 eV on V)", "program": "dft", "known_error": "Its classing of a given order agreed with a second analysis for all 137 antiferromagnets in our tests, so it is as sure as the calculated order and structure."}, "notes": ["These values belong to the calculated collinear order, which may well not be the real one, and another order would have others.", "The remaining notes are on the crystal's structure and ground state.", "In our tests on oxides, the gap in r²SCAN with a U missed measured ones by 0.5 eV on average, and was about as often too wide as too narrow.", "r²SCAN+U can choose the wrong magnetic order, or give one to a crystal that really has none."], "structure": {"cell": {"a": 5.138, "c": 13.877}, "sites": [["Mg", "3a", 0, 0, 0], ["Mg", "3a", 0, 0, 0.4945], ["Nb", "3a", 0, 0, 0.2069], ["V", "3a", 0, 0, 0.7071], ["O", "9b", 0.0396, 0.3485, 0.2728], ["O", "9b", 0.042, 0.6856, 0.7743]], "relaxed_in": "r²SCAN+U (U = 1 eV on V)", "starting_structure": "a calculated one from the Alexandria database"}, "values": {"is_altermagnet": false, "largest_spin_moment_within_a_sphere_μB": 1.5}, "ground_state": {"method": "r²SCAN+U", "program": "dft", "energy_above_hull_meV_per_atom": 39, "magnetic_order": "antiferromagnetic"}, "notes_on_the_results": {"notes": ["In the calculated order, spins are opposed in 2/3 of the V–V pairs at 5.14 Å and in 2/3 at 5.50 Å. The real crystal's pattern can be another.", "It isn't an altermagnet, since a translation takes one spin's atoms to the other's, which makes the two spins' bands the same at every k-point. None of the orders that were searched is one."]}}